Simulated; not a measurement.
{"material": "amorphous Ho₀.₉Ga₀.₁O₁.₅ on 3C-SiC", "family": "amorphous insulators on silicon, germanium and other cubic channels", "design": {"channel": "3C-SiC", "host": "Ho", "guest": "Ga", "share": 0.1, "nitrogen": 0}, "what": "one cell of amorphous Ho₀.₉Ga₀.₁O₁.₅", "formula": "Ga4Ho36O60", "method": "Quenched from the melt with the learned potential PET-MAD, which also gave the vibrations, and relaxed with its cell in r²SCAN (our DFT code). The gap with vibrations is from one snapshot, so its difference from the gap at rest is noisy. A gap is at Γ. It passes over one filled level for every 20 anions, and up to as many empty ones that are spread over fewer than ten atoms. The optical permittivity is from r²SCAN in VASP.", "check_against_measurements": {"summary": "This method failed its check, against internal photoemission from one group on 12 channels and photoemission from seven groups on silicon. Between channels, a change in the insulator's conduction edge over the channel's valence edge was 0.68 eV off (root mean square), where 0.5 was allowed and predicting no change gives 0.70. A change of insulator was 0.69 eV off for electrons, against 0.64, and 0.87 for holes, against 0.92. Without silica, both were about twice as far off as predicting no change. Against internal photoemission, the conduction edges of insulators other than silica lay 0.5 eV too low on silicon, on average, and 0.5 eV too high on germanium. Barriers for holes were 0.7 eV too high on average, and Al₂O₃'s and HfO₂'s on silicon 0.9 to 2.3 eV too high. Nine of the alloy channels weren't compared, SiGe among them. The channel's gap, which the barrier for electrons subtracts, is unchecked, as are the density, the permittivity and the bonds.", "properties": {}}, "known_limit": "Where our DFT code holds a lanthanide's 4f shell in the core, it uses pslibrary's PAW files with an added f projector. That projector was set by agreement with VASP, so a repeat in VASP isn't wholly independent.", "caveats": ["The learned potential treated Ho as Y. DFT has Ho with its 4f shell in the core, so the edges leave out any 4f levels.", "By our own rule, a cell is partly crystallised if its cations' strongest Bragg peak is over half a perfect crystal's. Glassy ones have 0.15 to 0.4 of it, and some lie between.", "The hybrid's gaps of these glasses can miss those of real films by about 2 eV either way. Silica's is 9.9 eV against a measured 8.9 (Afanas'ev and Stesmans, 2000)."], "quench_ps": 13.8, "partly_crystallised": false, "density_g_cm3": 8.124, "optical_permittivity_zz": 3.711, "gap_ev": {"r2scan": 3.727, "hse06": 4.731, "dielectric_dependent_pbe0": 5.636, "dielectric_dependent_pbe0_with_vibrations": 5.367}, "cations": {"Ga": {"anions_around": 4.5, "median_bond_angstrom": 1.888}, "Ho": {"anions_around": 6.139, "median_bond_angstrom": 2.266}}, "largest_force_left_ev_angstrom": 0.018, "structure_from_learned_potential": {"lattice_angstrom": [[11.485, 0.0, 0.0], [0.0, 11.485, 0.0], [0.0, 0.0, 11.485]], "sites_fractional": [["O", 0.9398, 0.8662, 0.9816], ["Ho", 0.1663, 0.1379, 0.494], ["Ho", 0.8077, 0.1854, 0.9361], ["O", 0.451, 0.0845, 0.8147], ["Ho", 0.2101, 0.4572, 0.3796], ["O", 0.8007, 0.9965, 0.5403], ["Ho", 0.4167, 0.4281, 0.132], ["Ho", 0.5746, 0.4788, 0.8736], ["O", 0.3318, 0.0543, 0.5753], ["Ho", 0.6834, 0.495, 0.4302], ["Ho", 0.9785, 0.9234, 0.6013], ["O", 0.4722, 0.6048, 0.7709], ["O", 0.2724, 0.2858, 0.7728], ["O", 0.5914, 0.8637, 0.5483], ["O", 0.0722, 0.5178, 0.2504], ["Ho", 0.5828, 0.9617, 0.9026], ["O", 0.8699, 0.5228, 0.4823], ["O", 0.7292, 0.2162, 0.2391], ["Ho", 0.4794, 0.9942, 0.4615], ["O", 0.7281, 0.3207, 0.5036], ["O", 0.5204, 0.3635, 0.7144], ["Ho", 0.4469, 0.6586, 0.3733], ["O", 0.9483, 0.7957, 0.7315], ["O", 0.7161, 0.1003, 0.7834], ["O", 0.8543, 0.3723, 0.0308], ["O", 0.9161, 0.8044, 0.4501], ["O", 0.2974, 0.6029, 0.4921], ["O", 0.6532, 0.9851, 0.3194], ["O", 0.465, 0.0095, 0.0575], ["Ho", 0.2196, 0.7868, 0.488], ["Ho", 0.824, 0.7555, 0.8657], ["Ho", 0.0308, 0.8936, 0.3037], ["O", 0.166, 0.5742, 0.0128], ["O", 0.1177, 0.3361, 0.4924], ["O", 0.8883, 0.3149, 0.706], ["O", 0.2463, 0.0815, 0.1016], ["Ho", 0.0804, 0.2042, 0.7944], ["O", 0.2084, 0.0713, 0.8659], ["Ho", 0.1981, 0.67, 0.1678], ["Ho", 0.0975, 0.7076, 0.8123], ["O", 0.5914, 0.1152, 0.5803], ["O", 0.7088, 0.3417, 0.8625], ["O", 0.2398, 0.5829, 0.7655], ["Ho", 0.4125, 0.2097, 0.6701], ["Ga", 0.2109, 0.2199, 0.1818], ["O", 0.4836, 0.1493, 0.3453], ["Ho", 0.8171, 0.9223, 0.1047], ["Ho", 0.5826, 0.115, 0.1731], ["Ho", 0.736, 0.1473, 0.4142], ["O", 0.3737, 0.8467, 0.3707], ["Ho", 0.7342, 0.8418, 0.4117], ["Ho", 0.2333, 0.4365, 0.8871], ["O", 0.4, 0.5014, 0.9592], ["Ho", 0.9365, 0.6279, 0.3423], ["O", 0.5442, 0.4144, 0.3109], ["O", 0.9467, 0.6123, 0.9026], ["Ho", 0.3576, 0.1608, 0.9663], ["Ho", 0.2992, 0.9424, 0.7618], ["O", 0.5427, 0.5887, 0.5356], ["O", 0.6289, 0.6915, 0.3332], ["O", 0.6897, 0.8038, 0.0155], ["O", 0.1147, 0.9473, 0.4598], ["Ho", 0.3626, 0.6928, 0.9145], ["Ho", 0.7061, 0.3788, 0.1499], ["O", 0.4552, 0.8342, 0.8134], ["O", 0.1783, 0.8281, 0.6629], ["Ga", 0.4422, 0.3013, 0.3713], ["O", 0.0504, 0.3773, 0.8871], ["Ho", 0.3378, 0.9181, 0.1717], ["Ho", 0.6895, 0.2678, 0.6879], ["Ho", 0.932, 0.3469, 0.525], ["Ga", 0.688, 0.9948, 0.6556], ["Ho", 0.5869, 0.7229, 0.6911], ["Ho", 0.3882, 0.5048, 0.6344], ["O", 0.3072, 0.3194, 0.2762], ["O", 0.1549, 0.8639, 0.1594], ["O", 0.844, 0.7781, 0.2336], ["O", 0.3699, 0.7489, 0.1021], ["Ho", 0.8696, 0.4541, 0.8433], ["O", 0.7052, 0.0597, 0.0305], ["O", 0.6941, 0.87, 0.7626], ["Ho", 0.0288, 0.4361, 0.0762], ["O", 0.6049, 0.5216, 0.0702], ["O", 0.9232, 0.192, 0.4057], ["O", 0.2131, 0.8283, 0.9038], ["O", 0.1136, 0.72, 0.3459], ["Ga", 0.9934, 0.1662, 0.2664], ["O", 0.149, 0.1237, 0.3074], ["O", 0.5234, 0.2722, 0.0814], ["O", 0.2654, 0.3166, 0.0483], ["O", 0.3762, 0.3391, 0.5124], ["Ho", 0.0968, 0.9761, 0.9975], ["O", 0.9766, 0.1153, 0.9233], ["O", 0.7847, 0.5228, 0.2514], ["Ho", 0.6898, 0.6682, 0.1558], ["O", 0.0547, 0.2732, 0.1667], ["O", 0.3338, 0.5602, 0.2563], ["O", 0.7144, 0.5996, 0.7972], ["O", 0.053, 0.1023, 0.6384], ["O", 0.945, 0.0311, 0.1964]]}, "structure_after_r2scan": {"lattice_angstrom": [[11.558, 0.06, 0.014], [0.06, 11.115, 0.037], [0.014, 0.037, 11.419]], "sites_fractional": [["O", 0.9566, 0.8567, 0.9716], ["Ho", 0.1732, 0.1447, 0.4928], ["Ho", 0.8117, 0.1775, 0.9274], ["O", 0.4533, 0.086, 0.8197], ["Ho", 0.2035, 0.4684, 0.3757], ["O", 0.8054, 0.9935, 0.5443], ["Ho", 0.4176, 0.4297, 0.1344], ["Ho", 0.5683, 0.4745, 0.8754], ["O", 0.3346, 0.0471, 0.5787], ["Ho", 0.6835, 0.4923, 0.4226], ["Ho", 0.9856, 0.9192, 0.6038], ["O", 0.4685, 0.6003, 0.7696], ["O", 0.271, 0.3131, 0.7499], ["O", 0.5985, 0.8601, 0.5486], ["O", 0.071, 0.5278, 0.2404], ["Ho", 0.5863, 0.9586, 0.9027], ["O", 0.8673, 0.5256, 0.4753], ["O", 0.7213, 0.2212, 0.2488], ["Ho", 0.4815, 0.9917, 0.4615], ["O", 0.7304, 0.3212, 0.508], ["O", 0.519, 0.3592, 0.7171], ["Ho", 0.4492, 0.649, 0.3769], ["O", 0.9464, 0.7766, 0.7288], ["O", 0.7116, 0.0933, 0.7829], ["O", 0.8527, 0.3567, 0.024], ["O", 0.9241, 0.8116, 0.4444], ["O", 0.3001, 0.5978, 0.4958], ["O", 0.6525, 0.9871, 0.3295], ["O", 0.4711, 0.0049, 0.0617], ["Ho", 0.2251, 0.7866, 0.4954], ["Ho", 0.8213, 0.7485, 0.8644], ["Ho", 0.0423, 0.9072, 0.3091], ["O", 0.1572, 0.5904, 0.0037], ["O", 0.1125, 0.3431, 0.4868], ["O", 0.8854, 0.3082, 0.7089], ["O", 0.251, 0.0819, 0.1031], ["Ho", 0.0824, 0.211, 0.7903], ["O", 0.2163, 0.0868, 0.8647], ["Ho", 0.199, 0.6753, 0.1662], ["Ho", 0.0943, 0.7126, 0.8314], ["O", 0.5906, 0.1158, 0.577], ["O", 0.7039, 0.3365, 0.8644], ["O", 0.2393, 0.5929, 0.7727], ["Ho", 0.4104, 0.207, 0.6725], ["Ga", 0.2073, 0.2254, 0.1794], ["O", 0.4635, 0.137, 0.3317], ["Ho", 0.8342, 0.9163, 0.0955], ["Ho", 0.5889, 0.1076, 0.1776], ["Ho", 0.7411, 0.1467, 0.4199], ["O", 0.3774, 0.8417, 0.3755], ["Ho", 0.739, 0.839, 0.4115], ["Ho", 0.23, 0.4388, 0.8926], ["O", 0.3967, 0.5036, 0.9617], ["Ho", 0.9387, 0.6336, 0.3381], ["O", 0.5345, 0.4165, 0.3142], ["O", 0.9242, 0.6001, 0.9395], ["Ho", 0.3714, 0.1597, 0.9774], ["Ho", 0.2997, 0.9465, 0.7622], ["O", 0.5455, 0.5803, 0.5359], ["O", 0.6301, 0.6886, 0.3326], ["O", 0.6973, 0.805, 0.0127], ["O", 0.1227, 0.9508, 0.4663], ["Ho", 0.3609, 0.6952, 0.9111], ["Ho", 0.7066, 0.3741, 0.1386], ["O", 0.4555, 0.8349, 0.8106], ["O", 0.1709, 0.8318, 0.6702], ["Ga", 0.4341, 0.2958, 0.3695], ["O", 0.0484, 0.3862, 0.8841], ["Ho", 0.3426, 0.9206, 0.1799], ["Ho", 0.6847, 0.2654, 0.6878], ["Ho", 0.9306, 0.3471, 0.5276], ["Ga", 0.6864, 0.986, 0.6526], ["Ho", 0.5876, 0.7125, 0.6879], ["Ho", 0.3761, 0.4943, 0.643], ["O", 0.2992, 0.3239, 0.278], ["O", 0.1591, 0.8697, 0.1639], ["O", 0.8404, 0.7769, 0.2322], ["O", 0.3682, 0.7528, 0.0994], ["Ho", 0.8594, 0.4493, 0.8435], ["O", 0.7125, 0.0575, 0.033], ["O", 0.6922, 0.8604, 0.7638], ["Ho", 0.0109, 0.458, 0.0677], ["O", 0.5999, 0.5217, 0.07], ["O", 0.9214, 0.1967, 0.4031], ["O", 0.2152, 0.8387, 0.9062], ["O", 0.1209, 0.719, 0.3532], ["Ga", 0.9903, 0.1767, 0.2613], ["O", 0.1414, 0.1223, 0.306], ["O", 0.5232, 0.2681, 0.0813], ["O", 0.2729, 0.3187, 0.0481], ["O", 0.3712, 0.3251, 0.5133], ["Ho", 0.1079, 0.9819, 0.9965], ["O", 0.9822, 0.1115, 0.915], ["O", 0.7877, 0.5177, 0.2405], ["Ho", 0.6901, 0.6676, 0.1547], ["O", 0.0546, 0.2839, 0.1598], ["O", 0.3315, 0.564, 0.2555], ["O", 0.7123, 0.5922, 0.796], ["O", 0.0567, 0.109, 0.6337], ["O", 0.944, 0.0347, 0.1941]]}, "run_times": ["r²SCAN and HSE06 on the channel's crystal in our DFT code (8 atoms): 9 s on 16 vCPUs (AMD EPYC).", "melt, quench and vibrations of the glass with PET-MAD, 6 runs (100 atoms): 1,534 to 1,810 s each on 4 vCPUs (AMD EPYC).", "r²SCAN relaxation of the glass in our DFT code, 6 runs (100 atoms): 187 to 495 s each on 16 vCPUs (AMD EPYC, Intel Xeon).", "levels of the glass in our DFT code, once with HSE06 and twice with dielectric-dependent PBE0, 6 runs (100 atoms): 275 to 605 s each on 16 vCPUs (AMD EPYC, Intel Xeon).", "melt and quench of the insulator on the channel with PET-MAD, 10 runs (225 atoms): 624 to 1,471 s each on 16 vCPUs (AMD EPYC, Intel Xeon).", "r²SCAN relaxation of the stack in our DFT code, 10 runs (225 atoms): 90 to 294 s each on 16 vCPUs (AMD EPYC, Intel Xeon)."]}